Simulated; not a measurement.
{"property": "hyperfine couplings of a paramagnetic defect, as ESR and ENDOR would see them", "host": "monoclinic HfO₂", "formula": "HfO2", "defect": "Ba on a site of Hf next to an interstitial F", "symbol": "Ba_Hf–F_i", "charge": 0, "spin_S": "1/2", "method": "Every coupling is calculated by DFT, and not measured, in the plane-wave PAW program VASP 6.6.1 (a patched build), with the tensors as in Szász, Hornos, Marsman and Gali (Phys. Rev. B 88, 075202). Each is under its method's name: the screened hybrid HSE06; DD-PBE0, an unscreened hybrid with a share of 1/ε∞ = 0.22 of exact exchange (with ε∞ from r²SCAN in our DFT code); the meta-GGA r²SCAN; or the GGA PBEsol. With less exact exchange a trapped carrier tends to spread further. The cell has 144 sites, on r²SCAN's lattice from our DFT code, with the Γ point alone, a cutoff of 400 eV and the PAW files Ba_sv, F, Hf_sv and O. The starting structure and the spin came from an earlier search over sites, shapes and spins, in r²SCAN and HSE06 in our DFT code. HSE06 relaxed it at that spin, aiming at forces under 0.05 eV/Å. Each method was then made self-consistent at that one structure and spin, from HSE06's orbitals. The contact term includes VASP's perturbative term for the core's polarisation at F and O, which VASP finds with a GGA's potential in every method. It leaves out the frozen core's polarisation at Ba and Hf. No quadrupole coupling is given for Hf, as the field gradient there depends too much on the PAW file or on spin–orbit coupling. The calculation is scalar-relativistic, with no spin–orbit coupling, and so has no g shift and no orbital term. It has no vibrations either. Nuclear spins, moments and abundances are from EasySpin's table, after Stone (IAEA INDC(NDS)-0658 and 0650).", "lab_check": "For nuclei other than transition-metal guests' own, the method passed its check against 73 measured couplings of 45 centres: HSE06's median error in a coupling's size was 7%, with 65 within 30%. DD-PBE0's was 7%, r²SCAN's 10% and PBEsol's 19%. HSE06's median error in 16 measured quadrupole couplings' sizes was 8%, and 58 of 71 centres had the point group of their source's model. Signs weren't checked, and many of the measured values were read from abstracts or from others' tables. Another 8 measured centres have no finished calculation.", "known_error": "In tests in HSE06 on a few centres, the largest coupling of the atom with the most spin changed by up to 7% in a cell twice as large (5 centres, in SiC, AlN, Si₃N₄ and HfO₂), by up to 3% with a higher cutoff and finer grids (9 centres), and by under 1% when relaxed further (10). In the first two of those tests, weaker couplings changed by up to 11% and 6%. All of those were at the Γ point. For five more centres in smaller cells of InGaZnO₄, In₂O₃ and ZnO, three of them at a mean-value point, the higher cutoff and finer grids changed none by over 4%. In narrower gaps the spin reaches further, and the errors are larger: for Se⁺ in Si, in PBEsol, 512 sites on a mesh changed the nearest Si's coupling by about 20%, and a weaker one by over a factor of two. Each PAW file was tested on a few small radicals or free ions, against all-electron X2C in PySCF in the same functional, with the coupling's operator by our own code. Each isotope below has VASP's error in a for the worst test with s-like spin, and for the worst with pure p or d spin, whose a comes from polarisation alone, where there was such a test. Those errors are percentages of the all-electron HSE06 value, and a positive one lies on the side away from zero. With p or d spin, much of r²SCAN's and PBEsol's difference from HSE06 in a is this error in the core's treatment, so b and the atoms' spins compare the functionals more fairly. The field gradients weren't tested in that way. Quadrupole couplings of B, Zn, Ga, Ge and In may be somewhat off. Searching 61 defects again, with three times the random moves, found a lower state at 7 of their 183 stable charges (4%).", "definitions": "Couplings are for H = S·A·I, with the state's whole spin S, and include the sign of the isotope's magnetic moment. The isotropic part a is the contact term. The axial part b is half of the dipolar principal value of largest size, so an axial tensor has a + 2b along its axis and a − b across it. At g = 2, 28.0 MHz splits a line by 1 mT. Vzz is the electric field gradient's principal value of largest size, and η is |Vxx − Vyy|/|Vzz|. In the methods other than HSE06, b and Vzz are from the principal values whose axes lie nearest to HSE06's. An atom's spin is the net spin, in electrons, of all the space that is nearer to it than to any other atom, so a vacancy's is shared among its neighbours. The parts by angular momentum are those within its PAW sphere, which misses much of a diffuse orbital and can take in some of a neighbour's. Places are in Å from the defect's middle. They and the axes are in the Cartesian frame of the primitive cell below. A small v is a vacancy.", "notes": ["The search met a lower state, at this charge or another, in which the host had rearranged further or another defect had formed. That state wasn't taken as a start."], "structure_in_HSE06": {"in_words": "One O lies between the sites, with 1 O at 1.45 Å, 2 Hf at 2.09 to 2.77 Å and 1 Ba at 2.70 Å. One F lies 0.98 Å from a 3-fold site of O, with 3 Hf at 2.17 to 2.66 Å, 6 O at 2.27 to 2.71 Å and 1 Ba at 2.40 Å. One Ba lies on a 7-fold site of Hf, with 1 F at 2.40 Å and 7 O at 2.41 to 2.70 Å.", "atoms_as_element_x_y_z_spin": ["O 0.16 -1.54 -0.20 0.00", "F -1.26 0.58 0.06 0.00", "Ba 1.11 0.96 0.14 0.04", "O 0.01 -2.62 0.76 0.00", "Hf -1.81 -1.47 0.49 0.00", "O -2.84 -0.45 -1.20 0.00", "Hf -1.31 0.80 -2.25 0.00", "O -2.37 2.38 -1.01 0.00", "O 2.12 -0.57 1.70 0.00", "O 0.18 3.17 0.58 0.73", "O 2.57 -0.56 -1.23 0.01", "O 0.37 1.83 -2.11 0.00", "O 2.45 2.29 1.85 0.00", "O 2.95 2.36 -1.06 0.00", "O 0.58 -3.51 -1.88 0.00", "O -3.27 -0.32 1.49 0.00", "O -0.86 -0.78 2.29 0.00", "Hf -3.86 1.16 0.02 0.00", "O -0.08 -0.78 -2.76 0.00", "O -2.71 2.22 1.65 0.00", "Hf 1.65 -1.89 -2.51 0.00", "Hf 1.34 -4.17 0.00 0.00", "O -2.32 -2.95 -0.92 0.00"]}, "spin_on_all_atoms_by_element": {"HSE06": {"Ba": 0.04, "F": 0.0, "Hf": -0.03, "O": 0.99}, "DD-PBE0": {"Ba": 0.04, "F": 0.0, "Hf": -0.03, "O": 0.99}, "r²SCAN": {"Ba": 0.04, "F": 0.0, "Hf": -0.03, "O": 0.99}, "PBEsol": {"Ba": 0.04, "F": 0.0, "Hf": -0.02, "O": 0.98}}, "isotopes": {"¹³⁷Ba": {"I": "3/2", "γ/2π_MHz/T": 4.763, "Q_barn": 0.245, "natural_abundance_percent": 11.232, "tests_on_radicals": {"with s-like spin": {"all_electron_a_in_HSE06_MHz": 1901, "VASP's_error_percent": {"HSE06": 4, "r²SCAN": -5, "PBEsol": 5}}, "VASP's_error_in_b_in_HSE06_percent": 4}}, "¹⁹F": {"I": "1/2", "γ/2π_MHz/T": 40.078, "natural_abundance_percent": 100.0, "tests_on_radicals": {"with s-like spin": {"all_electron_a_in_HSE06_MHz": 999, "VASP's_error_percent": {"HSE06": -1, "r²SCAN": 7, "PBEsol": 0}}, "with pure p spin": {"all_electron_a_in_HSE06_MHz": 153, "VASP's_error_percent": {"HSE06": 32, "r²SCAN": 205, "PBEsol": 59}}, "VASP's_error_in_b_in_HSE06_percent": 1}}, "¹⁷O": {"I": "5/2", "γ/2π_MHz/T": -5.774, "Q_barn": -0.0256, "natural_abundance_percent": 0.038, "tests_on_radicals": {"with s-like spin": {"all_electron_a_in_HSE06_MHz": -275, "VASP's_error_percent": {"HSE06": 3, "r²SCAN": 15, "PBEsol": 6}}, "with pure p spin": {"all_electron_a_in_HSE06_MHz": -58.8, "VASP's_error_percent": {"HSE06": 5, "r²SCAN": 69, "PBEsol": 19}}, "VASP's_error_in_b_in_HSE06_percent": 2}}, "¹⁷⁷Hf": {"I": "7/2", "γ/2π_MHz/T": 1.728, "Q_barn": 3.37, "natural_abundance_percent": 18.6, "tests_on_radicals": {"with pure d spin": "none", "with s-like spin": {"all_electron_a_in_HSE06_MHz": 511, "VASP's_error_percent": {"HSE06": 10, "r²SCAN": 10, "PBEsol": 12}}, "VASP's_error_in_b_in_HSE06_percent": -7}}}, "about_the_shells": "No symmetry was imposed on the runs. The approximate point group has those of the crystal's operations that keep the nearby atoms within 0.07 Å (0.2 Å in a flexible network, if its bonds match), and the main spins and their couplings within 15%, in HSE06 or on a mesh if one was run. Spins and tensors are averaged over it, since the supercell and its k-point often have less symmetry than the defect. Where they split like nuclei by more than that, the group found is too low. A shell is the nuclei of one element that lie about as far from the defect's middle and whose principal values match within about 5% of the largest, by symmetry or by chance. Its values are their mean, and its place, neighbours and axis are those of one of them. Only the defect's own atoms, those with the most spin and the most strongly coupled are given, and none that lies nearly as close to the defect's image in the next cell. The values are for one frozen structure, whose spin can be gathered on fewer atoms than ESR finds. A real centre that hops or tunnels between like distortions shows their average, and one on another of the host's sites may differ.", "approximate_point_group": "C1", "shells": [{"nucleus": "¹³⁷Ba", "count": 1, "role": "the defect's own", "place_Å": "1.11 0.96 0.14", "from_the_nearest_atom_with_the_most_spin_Å": 2.43, "neighbours": "1 F at 2.40 Å and 7 O at 2.41 to 2.70 Å", "spin_on_each_atom": {"HSE06": 0.035, "DD-PBE0": 0.036, "r²SCAN": 0.038, "PBEsol": 0.041}, "spin_in_its_sphere_in_HSE06": {"s": 0.002, "p": 0.03, "d": 0.005}, "isotropic_a_MHz": {"HSE06": 93.9, "DD-PBE0": 90.9, "r²SCAN": 91.8, "PBEsol": 56.4}, "axial_b_MHz": {"HSE06": 52.8, "DD-PBE0": 53.5, "r²SCAN": 59.1, "PBEsol": 63.4}, "principal_values_in_HSE06_MHz": [200, 41.4, 40.8], "axis_of_b_in_HSE06": "-0.47 0.87 0.18", "quadrupole_coupling_eQVzz/h_MHz": {"HSE06": 96.3, "DD-PBE0": 95.6, "r²SCAN": 91.1, "PBEsol": 78.9}, "η_in_HSE06": 0.79}, {"nucleus": "¹⁹F", "count": 1, "role": "the defect's own", "place_Å": "-1.26 0.58 0.06", "from_the_nearest_atom_with_the_most_spin_Å": 3.02, "neighbours": "3 Hf at 2.17 to 2.66 Å, 2 O at 2.27 to 2.37 Å and 1 Ba at 2.40 Å", "spin_on_each_atom": {"HSE06": 0.001, "DD-PBE0": 0.001, "r²SCAN": 0.0, "PBEsol": 0.001}, "isotropic_a_MHz": {"HSE06": -2.44, "DD-PBE0": -2.41, "r²SCAN": -2.02, "PBEsol": -2.22}, "core's_part_of_a_in_HSE06_MHz": -0.53, "axial_b_MHz": {"HSE06": 2.11, "DD-PBE0": 2.08, "r²SCAN": 1.95, "PBEsol": 2.06}, "principal_values_in_HSE06_MHz": [-5.55, -3.54, 1.79], "axis_of_b_in_HSE06": "0.20 0.95 0.25"}, {"nucleus": "¹⁷O", "count": 1, "role": "the defect's own", "place_Å": "0.16 -1.54 -0.20", "from_the_nearest_atom_with_the_most_spin_Å": 4.78, "neighbours": "1 O at 1.45 Å, 2 Hf at 2.09 to 2.77 Å and 1 Ba at 2.70 Å", "spin_on_each_atom": {"HSE06": 0.002, "DD-PBE0": 0.003, "r²SCAN": 0.009, "PBEsol": 0.025}, "spin_in_its_sphere_in_HSE06": {"p": 0.002}, "isotropic_a_MHz": {"HSE06": -0.8, "DD-PBE0": -0.8, "r²SCAN": -1.37, "PBEsol": -1.12}, "core's_part_of_a_in_HSE06_MHz": 0.35, "axial_b_MHz": {"HSE06": -0.48, "DD-PBE0": -0.55, "r²SCAN": -1.59, "PBEsol": -4.33}, "principal_values_in_HSE06_MHz": [-1.77, -0.36, -0.26], "axis_of_b_in_HSE06": "0.34 0.66 0.67", "quadrupole_coupling_eQVzz/h_MHz": {"HSE06": -20.2, "DD-PBE0": -20.1, "r²SCAN": -19.9, "PBEsol": -18.8}, "η_in_HSE06": 0.27}, {"nucleus": "¹⁷O", "count": 1, "role": "the one with the most spin in HSE06", "place_Å": "0.18 3.17 0.58", "neighbours": "2 Hf at 2.08 to 2.23 Å, 1 O at 2.33 Å and 1 Ba at 2.43 Å", "spin_on_each_atom": {"HSE06": 0.728, "DD-PBE0": 0.712, "r²SCAN": 0.646, "PBEsol": 0.521}, "spin_in_its_sphere_in_HSE06": {"s": 0.012, "p": 0.606}, "isotropic_a_MHz": {"HSE06": -52.1, "DD-PBE0": -49.2, "r²SCAN": -86.1, "PBEsol": -27.9}, "core's_part_of_a_in_HSE06_MHz": 96.6, "axial_b_MHz": {"HSE06": -113, "DD-PBE0": -111, "r²SCAN": -101, "PBEsol": -79.5}, "principal_values_in_HSE06_MHz": [-278, 60.9, 60.5], "axis_of_b_in_HSE06": "0.03 0.99 -0.10", "quadrupole_coupling_eQVzz/h_MHz": {"HSE06": -12.6, "DD-PBE0": -12.3, "r²SCAN": -10.8, "PBEsol": -8.1}, "η_in_HSE06": 0.14}, {"nucleus": "¹⁷O", "count": 1, "place_Å": "-0.49 5.27 -0.19", "from_the_nearest_atom_with_the_most_spin_Å": 2.33, "neighbours": "3 Hf at 2.05 to 2.16 Å and 1 O at 2.33 Å", "spin_on_each_atom": {"HSE06": 0.184, "DD-PBE0": 0.191, "r²SCAN": 0.199, "PBEsol": 0.205}, "spin_in_its_sphere_in_HSE06": {"s": 0.006, "p": 0.161}, "isotropic_a_MHz": {"HSE06": -34.5, "DD-PBE0": -32.8, "r²SCAN": -40.4, "PBEsol": -20.1}, "core's_part_of_a_in_HSE06_MHz": 26.4, "axial_b_MHz": {"HSE06": -31.0, "DD-PBE0": -32.0, "r²SCAN": -32.9, "PBEsol": -32.1}, "principal_values_in_HSE06_MHz": [-96.5, -3.88, -3.14], "axis_of_b_in_HSE06": "-0.48 0.86 -0.17", "quadrupole_coupling_eQVzz/h_MHz": {"HSE06": -2.41, "DD-PBE0": -2.53, "r²SCAN": -2.56, "PBEsol": -2.6}, "η_in_HSE06": 0.48}, {"nucleus": "¹⁷⁷Hf", "count": 1, "place_Å": "-1.79 3.82 0.47", "from_the_nearest_atom_with_the_most_spin_Å": 2.08, "neighbours": "7 O at 2.05 to 2.19 Å", "spin_on_each_atom": {"HSE06": -0.019, "DD-PBE0": -0.018, "r²SCAN": -0.018, "PBEsol": -0.012}, "spin_in_its_sphere_in_HSE06": {"s": -0.001, "p": -0.001, "d": -0.019}, "isotropic_a_MHz": {"HSE06": -25.1, "DD-PBE0": -24.4, "r²SCAN": -24.0, "PBEsol": -18.8}, "axial_b_MHz": {"HSE06": 0.63, "DD-PBE0": 0.61, "r²SCAN": 0.53, "PBEsol": 0.31}, "principal_values_in_HSE06_MHz": [-26.2, -25.2, -23.8], "axis_of_b_in_HSE06": "0.49 0.20 0.85"}, {"nucleus": "¹⁷⁷Hf", "count": 1, "place_Å": "0.85 3.39 2.70", "from_the_nearest_atom_with_the_most_spin_Å": 2.23, "neighbours": "7 O at 2.05 to 2.26 Å", "spin_on_each_atom": {"HSE06": -0.008, "DD-PBE0": -0.008, "r²SCAN": -0.008, "PBEsol": -0.006}, "spin_in_its_sphere_in_HSE06": {"p": -0.001, "d": -0.008}, "isotropic_a_MHz": {"HSE06": -12.8, "DD-PBE0": -12.4, "r²SCAN": -12.5, "PBEsol": -9.64}, "axial_b_MHz": {"HSE06": -0.44, "DD-PBE0": -0.42, "r²SCAN": -0.44, "PBEsol": -0.35}, "principal_values_in_HSE06_MHz": [-13.7, -12.7, -12.0]}, {"nucleus": "¹⁷O", "count": 1, "place_Å": "2.57 -0.56 -1.23", "from_the_nearest_atom_with_the_most_spin_Å": 4.79, "neighbours": "3 Hf at 2.06 to 2.18 Å and 1 Ba at 2.52 Å", "spin_on_each_atom": {"HSE06": 0.014, "DD-PBE0": 0.015, "r²SCAN": 0.022, "PBEsol": 0.027}, "spin_in_its_sphere_in_HSE06": {"s": 0.001, "p": 0.012}, "isotropic_a_MHz": {"HSE06": -5.12, "DD-PBE0": -5.04, "r²SCAN": -6.51, "PBEsol": -4.41}, "core's_part_of_a_in_HSE06_MHz": 1.99, "axial_b_MHz": {"HSE06": -2.44, "DD-PBE0": -2.55, "r²SCAN": -3.64, "PBEsol": -4.17}, "principal_values_in_HSE06_MHz": [-10.0, -2.69, -2.67], "axis_of_b_in_HSE06": "0.60 -0.57 -0.57", "quadrupole_coupling_eQVzz/h_MHz": {"HSE06": 0.42, "DD-PBE0": 0.41, "r²SCAN": 0.44, "PBEsol": 0.46}, "η_in_HSE06": 0.86}], "agreement_between_methods": {"about": "Each is against HSE06. The overlap is 1 − Σ|s − s′|/Σ(|s| + |s′|) over all atoms, and is 1 where their spins are the same. The counts and the mean are over the shells above that have a principal value of 5 MHz or more in HSE06, and the mean is of the changes' sizes, in the principal value whose axis lies nearest to that of HSE06's largest. DD-PBE0 has nearly HSE06's share of exact exchange in this host, so their agreement is little test.", "DD-PBE0": {"overlap_of_the_atoms'_spins": 0.99, "shells_with_the_same_sign_of_a": "7 of 7", "same_strongest_shell": true, "mean_change_in_the_largest_principal_value_percent": 2}, "r²SCAN": {"overlap_of_the_atoms'_spins": 0.92, "shells_with_the_same_sign_of_a": "7 of 7", "same_strongest_shell": true, "mean_change_in_the_largest_principal_value_percent": 11}, "PBEsol": {"overlap_of_the_atoms'_spins": 0.8, "shells_with_the_same_sign_of_a": "7 of 7", "same_strongest_shell": true, "mean_change_in_the_largest_principal_value_percent": 19}}, "host_crystal": {"space_group": "P2_1/c", "primitive_cell_Å": ["5.1136 0.0000 -0.0068", "0.0000 5.1816 0.0000", "-0.8647 0.0000 5.2237"], "supercell_matrix": [[-1, 2, -1], [1, 2, 1], [2, -1, -1]], "nearest_image_Å": 12.4}, "run_times": ["a rough start in PBEsol or PBEsol+U, an HSE06 relaxation, and the couplings in HSE06 and then in the three other methods, in VASP (145 atoms): 10,968 s on 16 vCPUs (AMD EPYC)."]}